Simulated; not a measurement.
{"formula": "Mg4ZrN4", "space_group": "P-1", "property": "point defect", "of": {"defect": "Zr on Mg's site", "site": ["Mg", "2i", 0.2402, 0.5535, 0.9287]}, "method": {"name": "r²SCAN supercell at one k-point, searched from several starting structures in PBEsol, relaxed in VASP, given its energies by single points in our DFT code, corrected for its size, and set against HSE06's band edges", "program": "VASP 6.6.1 for the supercells' structures, with our DFT code for their energies, our DFT code for the band edges and the permittivity, and pydefect 0.10.1 for the correction", "known_error": "This sort of defect wasn't checked systematically, but donors' levels deeper than 0.1 eV were 0.4 eV from measured ones on average, and anion vacancies' 0.6 eV; formation energies were 0.5 eV off for Schottky and Frenkel pairs, nearly all in halides, and a like calculation of neutral oxygen vacancies was 0.8 eV off. All those tests but the oxygen vacancies' had VASP's energies for the supercells, and not our DFT code's. The cells weren't relaxed again in our DFT code, which would usually change the energies only slightly."}, "notes": ["Aligned by the mean electrostatic potential, HSE06's valence-band top lies 0.59 eV below r²SCAN's, and its conduction-band bottom 0.04 eV below r²SCAN's, whose gap is 1.85 eV with the supercell's settings. Unless it is said below, a deep level stays put while those edges move, so its depth changes by that edge's shift.", "Each charge's spin was chosen at a k-point that splits degenerate levels, and in PBEsol unless another came close there, so a higher one may be the true one. Only the nearest neighbours are listed, so longer bonds may be left out. HSE06 often makes so wide a gap too narrow, by a few tenths of an eV or, in the widest, by over 2 eV, so levels may lie further from one edge or both than is given, and one just inside the true gap may be missed. The edges' error also passes into the formation energies of charged states, and of those with a shallow or localised carrier.", "The remaining notes are on the crystal's structure and ground state.", "The gap in r²SCAN is typically 20 to 30% too narrow, by our tests."], "caution": "Some of these results are doubtful; see the notes after them.", "structure": {"cell": {"a": 5.596, "b": 5.639, "c": 8.385, "alpha": 70.53, "beta": 81.18, "gamma": 67.37}, "sites": [["Mg", "2i", 0.2175, 0.3341, 0.2824], ["Mg", "2i", 0.2402, 0.5535, 0.9287], ["Mg", "2i", 0.2445, 0.9963, 0.0808], ["Mg", "2i", 0.2572, 0.7359, 0.5003], ["Zr", "2i", 0.2306, 0.1092, 0.7172], ["N", "2i", 0.0056, 0.0846, 0.3043], ["N", "2i", 0.0219, 0.3168, 0.8826], ["N", "2i", 0.3465, 0.3388, 0.4947], ["N", "2i", 0.4952, 0.8009, 0.8993]], "relaxed_in": "r²SCAN", "starting_structure": "a calculated one from the Materials Project"}, "values": {"host_band_gap_eV": 2.41, "stable_charges": [2, 1, 0], "further_charges_may_be_stable": true, "transition_levels": [{"charges": "+2/+1", "above_valence_band_eV": 2.31, "below_conduction_band_eV": 0.1, "kind": "shallow donor"}, {"charges": "+1/0", "above_valence_band_eV": 2.38, "below_conduction_band_eV": 0.03, "kind": "shallow donor"}], "formation_energy_with_fermi_level_at_valence_band_top_eV": {"+2": -3.21, "+1": -0.9, "0": 1.48}, "formation_energy_with_fermi_level_in_mid_gap_eV": -0.8, "growth_for_these_energies": {"favours_the_defect": "most", "chemical_potentials_from_elements_at_0_K_eV": {"Zr": -1.83, "Mg": 0.0}, "in_equilibrium_with": ["the phases into which the crystal would decompose, in its place", "elemental Mg", "solid Mg₃N₂ from the Materials Project", "solid MgZrN₂ from the Materials Project"]}, "opposite_growth": {"chemical_potentials_from_elements_at_0_K_eV": {"Zr": -3.53, "Mg": -0.85}, "in_equilibrium_with": ["the phases into which the crystal would decompose, in its place", "N₂ gas at 1000 K and 1 bar", "solid Mg₃N₂ from the Materials Project", "solid MgZrN₂ from the Materials Project"], "adds_to_formation_energy_eV": 0.85}}, "ground_state": {"method": "r²SCAN", "program": "our DFT code", "energy_above_hull_meV_per_atom": 115, "magnetic_order": "none"}, "notes_on_the_results": {"notes": ["Charges from +2 to 0 were calculated, in a supercell of 72 atoms whose images lie 10.4 Å apart. There, at one mean-value k-point, away from Γ, VASP relaxed twelve defect structures with PBEsol, and then, with r²SCAN, the best at each charge that the defect held. A relaxation stops, often at its first step in the second functional, once it is predicted to gain under 4 meV more in the first or 8 meV in the second, and that gain is counted. One that runs out of steps may have up to 50 meV left. The size correction (after Kumagai and Oba) uses a static permittivity of 12.3 to 16.7 by axis. Of three sites it is on the one that is lowest at a charge of +2, by 0.19 and 0.19 eV in PBEsol. Its other charges were started only there, and on another site its levels may differ. Of the four sites that Mg has, only three were calculated.", "The formation energies and levels are from single points in our DFT code with r²SCAN, at the same k-point, on the structures that VASP relaxed: the perfect cell's and the defect's at a charge of +2. The elements' energies are our DFT code's too, as the chemical potentials are. The structures, the spins, the orbitals that decide which states count and the band masses are VASP's. So are r²SCAN's own gap and band edges above.", "The level (+2/+1) is shallow: no deeper state of its electron was found by a search that began in PBEsol, and a hydrogen-like model with a calculated band mass of 0.38 free-electron masses binds it by roughly 0.1 eV. The level (+1/0) is shallow: no deeper state of its electron was found by a search that began in PBEsol, and a hydrogen-like model with a calculated band mass of 0.38 free-electron masses binds it by roughly 0.026 eV.", "At a charge of +2, it has 5 N at 2.04 to 2.35 Å, where Mg had 5 N at 2.10 to 2.42 Å.", "These energies put the crystal 115 meV per atom above its competing phases of other formulas, so it is taken as level with them, which narrows the chemical potentials' range or fixes them.", "Where Zr has a partly filled d or f shell, its levels are less sure, since r²SCAN misplaces such a shell. No run was made at a negative charge, since the search stops where PBEsol shows no level of the defect's own for more electrons, so such a state isn't ruled out.", "N₂ is taken as no richer than at 1000 K and 1 bar, and all else is at 0 K. With the Fermi level less than 1.60 eV above the valence-band top its energy is below zero, so it would form until it had pushed the Fermi level back. No growth is in equilibrium with so unstable a crystal. Its own atoms' chemical potentials are on average 0.12 eV higher than those that are used, and one element's may be many times that, which would shift the formation energies, but not the levels."]}, "run_times": {"this_property": ["Our DFT code, r²SCAN single point, 3 runs: from 8 s (18 atoms, 48 k-points) to 64 s (72 atoms, 1 k-point, charged cell) on 4 vCPUs, summing to 87 s.", "Our DFT code, HSE06 single point with band energies (18 atoms, 48 k-points, bands at 2 k-points): 1.9 min on 16 vCPUs (AMD EPYC).", "Our DFT code, r²SCAN single point with band energies (18 atoms, 90 k-points, bands at 4 k-points): 8 s on 16 vCPUs (AMD EPYC).", "Our DFT code, r²SCAN DFPT Γ-point phonons, permittivity and Born charges with their ground state (18 atoms, 75 k-points, further k-points of its own for the field's response): 71 s on 16 vCPUs (AMD EPYC).", "pydefect, finite-size charge corrections, 9 runs: 2 to 3 s each on 4 vCPUs, summing to 22 s.", "Its runs, timed or not, include those on the perfect crystal, and any on an element, but not those behind its hull of competing phases."]}}